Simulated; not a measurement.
{"formula": "Pu5Si3", "space_group": "I4/mcm", "property": "a calculation that gave no result", "of": {"calculation": "a swap", "settings": {"elements": "metals"}}, "method": {"name": "a swap, for the crystal as relaxed in r²SCAN", "program": "dft"}, "notes": ["The remaining notes are on the crystal's structure and ground state.", "A partly filled 5f shell has several states in r²SCAN, and a calculation can end in one that is up to 0.1 eV per atom above the lowest, with another gap and another ranking of the magnetic orders. In our tests, r²SCAN's volumes for metals with moments on plutonium ran from 6% too small to 10% too large.", "The ground state's moments on plutonium are the spins alone, without the orbital moments that spin–orbit coupling brings. The real moments on plutonium, and their order, may be quite different, and in many such metals they vanish.", "DFT can miss strong correlation in the 5f bands of plutonium, so the real states at the Fermi level may be quite different.", "r²SCAN can give a metal moments that are too large, or that the real one lacks, and can choose the wrong order."], "caution": "The crystal's structure or ground state is in some doubt; see the notes after the results.", "structure": {"cell": {"a": 11.579, "c": 5.569}, "sites": [["Pu", "4b", 0, 0.5, 0.25], ["Pu", "16k", 0.0851, 0.2147, 0], ["Si", "4a", 0, 0, 0.25], ["Si", "8h", 0.1587, 0.6587, 0]], "relaxed_in": "r²SCAN", "starting_structure": "a measured one from the Crystallography Open Database"}, "ground_state": {"method": "r²SCAN", "program": "dft", "energy_above_hull_meV_per_atom": 0, "magnetic_order": "ferromagnetic"}, "notes_on_the_results": {"notes": ["It was stopped before it finished.", "The remaining notes are on the crystal's structure and ground state.", "Its volume ends 5% larger than in the measured structure from which it began, which is beyond the usual error.", "Learned potentials relaxed some other structures of this formula and put them higher, and DFT didn't calculate them, so one may still be lower.", "Spin–orbit coupling takes the ground state's density of states at the Fermi level from 1.06 to 1.65 per eV per atom. So large a change may come from a sharp peak, and is then unreliable."]}, "run_times": {"this_calculation": ["The learned potential PET-OMat, relaxations of a supercell with an antisite pair (48 atoms, 7 defect positions): 42 s on 16 vCPUs (AMD EPYC).", "r²SCAN relaxation in a fixed cell, with its SCF unconverged, 9 runs (48 atoms, 16 k-points, spin-polarised): from 12 min to 1.8 h (5 steps) on 16 vCPUs, summing to 4.8 h.", "r²SCAN relaxation in a fixed cell, 2 runs (48 atoms, 16 k-points, spin-polarised): 38 min (7 steps) and 65 min (8 steps) on 16 vCPUs (AMD EPYC).", "r²SCAN relaxation in a fixed cell, 5 runs (48 atoms, 16 k-points, spin-polarised): from 95 min (9 steps) to 4.5 h (14 steps) on 32 vCPUs, summing to 16 h.", "r²SCAN single point (16 atoms, 375 k-points, spin-polarised): 2.5 min on 16 vCPUs (Intel Xeon).", "r²SCAN single point (16 atoms, 48 k-points, spin-polarised): 2.2 min on 4 vCPUs (Intel Xeon).", "r²SCAN single point, 4 runs (48 atoms, 16 k-points, spin-polarised): 18 to 56 min each on 32 vCPUs, summing to 2.5 h.", "r²SCAN relaxation in a fixed cell, unfinished, 4 runs (48 atoms, 16 k-points, spin-polarised): 5.0 h each on 32 vCPUs (Intel Xeon), summing to 20 h.", "r²SCAN single point, with its SCF unconverged, 6 runs (48 atoms, 16 k-points, spin-polarised): 14 to 21 min each on 16 vCPUs (AMD EPYC), summing to 1.7 h.", "Together these used 1358 vCPU-hours."]}}